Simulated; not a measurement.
{"formula": "PrCdAsO", "space_group": "P4/nmm", "property": "refractive index and optical absorption", "method": {"name": "r²SCAN by independent particles, moved to HSE06's gap, without excitons, local fields, phonons or spin–orbit coupling", "program": "our DFT code", "known_error": "We have no test with 4f electrons held in the core, and in our tests on 54 other crystals with direct gaps over 1.2 eV, it missed the refractive index measured below the gap by 3% on average."}, "notes": ["The 4f electrons of Pr are held in the core, so every transition from or to them is missing, and the real crystal can absorb light below these onsets.", "The onsets share the error of HSE06's gap. In our tests on six semiconductors with 4f electrons in the core, HSE06's gap was narrower than the measured one, mostly an edge of absorption, by 0.35 eV on average and by up to 0.6.", "The remaining notes are on the crystal's structure and ground state.", "Pr is calculated as trivalent, with its 4f electrons held in the core, so their moment and levels are left out. Its PAW file is pslibrary's, regenerated with an added f projector that was set by agreement with VASP.", "Pr's filled 4f level can really lie above the anions' bands, and narrow the gap greatly.", "The gap in r²SCAN is typically 20 to 30% too narrow, by our tests."], "caution": "Some of these results are doubtful; see the notes after them.", "values": {"refractive_index_at_long_wavelengths": 3.07, "electronic_permittivity": 9.4, "refractive_index_at_589_nm": 3.6, "refractive_index_at_589_nm_by_polarisation": {"across c": 3.69, "along c": 3.42}, "birefringence_at_long_wavelengths": 0.097, "birefringence_at_589_nm": 0.269, "abbe_number": null, "onset_of_direct_absorption_at_1_per_μm_eV": 1.76, "onset_above_band_gap_eV": 0.05, "onset_of_direct_absorption_at_10_per_μm_eV": 2.51, "direct_absorption_at_589_nm_per_μm": 3.0, "efficiency_of_an_ideal_solar_cell_0.5_μm_thick_by_direct_absorption_percent": 26.2}, "structure": {"origin_choice": 2, "cell": {"a": 4.201, "c": 9.302}, "sites": [["Pr", "2c", 0.25, 0.25, 0.3772], ["Cd", "2a", 0.75, 0.25, 0], ["As", "2c", 0.25, 0.25, 0.8074], ["O", "2b", 0.75, 0.25, 0.5]], "relaxed_in": "r²SCAN", "starting_structure": "a calculated one, made by putting other elements into a structure from the Materials Project or the Crystallography Open Database and relaxing it with the learned potential PET-OMat"}, "ground_state": {"method": "r²SCAN", "program": "our DFT code", "energy_above_hull_meV_per_atom": 0, "magnetic_order_without_4f_moments": "none"}, "notes_on_the_results": {"notes": ["Every transition is moved up by 0.24 eV, which makes the least direct gap 1.71 eV, as in HSE06. That is also its band gap.", "The transition across r²SCAN's least direct gap, at Γ, is allowed: its Kane energy 2|p|²/m is 4.72 eV, as a mean over polarisations (7.1 across c and 0.00 along c). That is summed over the 2 transitions within about 0.03 eV of the lowest.", "Some polarisation reaches 1 per μm at 1.74 eV, and at 2.29 eV all of them do, a spread of 0.56 eV. By axis, it is first reached at 1.74 eV across c and 2.29 eV along c.", "Up to 9 eV, the mean ε₂, smoothed by 0.1 eV, has peaks of 7.5 at 2.7 eV and 22 at 3.9 eV.", "Light of 589 nm lies above the direct gap, so the index there is the real part of a complex one, which we haven't tested and which can change fast with the wavelength. The mean index rises by 0.7097 from 656 to 486 nm, for an Abbe number of 3.7, which doesn't count, since the crystal absorbs at or near those wavelengths.", "Sunlight (AM1.5G) offers 22.2 mA/cm² above the band gap of 1.71 eV, of which a film 500 nm thick on a mirror, with no reflection at its front, absorbs 20.2. With only the radiative loss of a perfect absorber with that gap, a film's efficiency would be 26.2%."]}, "run_times": {"this_property": ["Our DFT code, HSE06 single point with band energies (8 atoms, 147 k-points, bands at 5 k-points): 3.5 min on 16 vCPUs (Intel Xeon).", "Our DFT code, r²SCAN single point with independent-particle optics (8 atoms, 100 k-points, 50-point k-mesh for the optics, 94 bands, k·p interpolation between the k-points): 56 s on 4 vCPUs (Intel Xeon).", "Our DFT code, r²SCAN single point with independent-particle optics (8 atoms, 100 k-points, 1 k-point for the optics, 22 empty bands): 16 s on 4 vCPUs (Intel Xeon).", "Together these used 60 vCPU-minutes."]}}